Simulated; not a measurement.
{"formula": "MnNi2Pd8", "space_group": "C2/m", "property": "magnetocrystalline anisotropy and orbital moments", "method": {"name": "r²SCAN with spin–orbit coupling, in the projected form, by second variation, summed by tetrahedra", "program": "dft", "known_error": "On 20 ferromagnetic metals in our tests, given their measured structures and orders, it had the measured easy direction for 16 and the anisotropy constant within a factor of two for 10, but another order can reverse its sign. r²SCAN has no unique form for spins that can tilt. On 60 random magnets with small cells, in the DFT code but with smearing, older PAW data and coarser k-meshes, the spin–orbit part in its multicollinear form, which we trust less, differed from the projected form's by a median of 21%, and had the other sign for 6. In the projected form, second variation came within 10% of self-consistent runs for 56 of the 58 of those that had both."}, "notes": ["The anisotropy field is 2K/M, the magnetic hardness is √(K/μ₀M²), and the bound on the energy product is for a coercivity as large as that field.", "The anisotropy is for 0 K, and includes the dipolar energy. We haven't tested the orbital moments against measurements.", "An element's sites are numbered as they come in the structure.", "The remaining notes are on the crystal's structure and ground state.", "r²SCAN can give a metal moments that are too large, or that the real one lacks, and can choose the wrong order."], "values": {"anisotropy_constant_MJ_per_m3": 0.23, "anisotropy_energy_meV_per_magnetic_atom": 0.074, "easy_axis": "[0.12 0 1]", "hard_axis": "a", "direction_is_clear_of_the_k_point_error": true, "anisotropy_field_T": 0.88, "magnetic_hardness_parameter": 0.82, "bound_on_the_energy_product_kJ_per_m3": 83, "spin_magnetisation_T": 0.65, "orbital_moments_μB": {"spins along [0.12 0 1]": {"Mn": 0.016, "Ni": 0.085, "Pd1": 0.031, "Pd2": 0.03, "Pd3": 0.021, "Pd4": 0.024}, "spins along b": {"Mn": 0.016, "Ni": 0.077, "Pd1": 0.027, "Pd2": 0.029, "Pd3": 0.025, "Pd4": 0.027}}}, "structure": {"cell": {"a": 13.784, "b": 3.898, "c": 6.111, "beta": 106.65}, "sites": [["Mn", "2a", 0, 0, 0], ["Ni", "4i", 0.2735, 0, 0.3617], ["Pd", "4i", 0.0979, 0, 0.4606], ["Pd", "4i", 0.1817, 0, 0.9206], ["Pd", "4i", 0.3567, 0, 0.8009], ["Pd", "4i", 0.4543, 0, 0.2705]], "relaxed_in": "r²SCAN", "starting_structure": "a calculated one from the Alexandria database"}, "ground_state": {"method": "r²SCAN", "program": "dft", "energy_above_hull_meV_per_atom": 26, "magnetic_order": "ferromagnetic"}, "notes_on_the_results": {"notes": ["Spin–orbit coupling is added to the collinear state by second variation. In r²SCAN the spin moments within atomic spheres are Mn 4.17, Ni 1.20, Pd1 0.28, Pd2 0.30, Pd3 0.30, Pd4 0.26 μB. The magnetic atoms are taken to be those of Mn and Ni.", "The easiest direction is [0.12 0 1]. Spins along b cost 0.074 meV per magnetic atom more, and along a, the hardest, 0.203. The barrier between the first two is K = 0.226 MJ/m³, to within about 0.065 from the k-points and how they are summed.", "In meV per magnetic atom, the energy along b less that along [0.12 0 1] is made of +0.088 from spin–orbit coupling in second variation with smearing, −0.006 from removing the smearing and −0.008 from the dipolar fields between the atoms (without a sample's shape). Half the change in each element's spin–orbit energy is Mn −0.011, Ni +0.026, Pd +0.076. That splits what two elements cause together equally between them, and would add up to the first part if second order were exact.", "Orbital moments are means over a site's atoms, projected on orthogonalised (Löwdin) atomic orbitals, in second variation, and positive where parallel to the atom's spin.", "The dipolar part is summed over the spin density of the run without spin–orbit coupling. It leaves out each atom's field on itself, taking an atom to be all the points that lie nearest to it. With touching spheres as the atoms, it would be −0.009 meV per magnetic atom, in place of −0.008.", "In its projected form, r²SCAN sees the spin density only along the direction that is being tested, so a tilt of the spins away from that direction has no exchange field.", "The finest k-mesh has 2,160 points. The directions' energies are summed on it by tetrahedra, which have no smearing but converge more slowly with the k-mesh. The density, the spin and orbital moments and the elements' shares have a Gaussian smearing of 0.1 eV. The PAW data and the cutoff, of 528 eV, are the defaults of the DFT code."]}, "run_times": {"this_property": ["r²SCAN single point (11 atoms, 270 k-points, spin-polarised): 25 s on 8 vCPUs (Intel Xeon).", "NumPy and SciPy, dipolar sum over the spin density: 2 s on 8 vCPUs (Intel Xeon).", "r²SCAN single point with force-theorem magnetic anisotropy, continued from the converged state (11 atoms, 270 k-points, 2,160-point k-mesh for the non-self-consistent bands, spin-polarised): 3.2 min on 8 vCPUs (Intel Xeon).", "Together these used 29 vCPU-minutes."]}}